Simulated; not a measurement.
{"material": "amorphous SiO₂/largely crystalline HfO₂ with an oxide layer of Ho, at 3.6×10¹⁴ cations/cm²", "family": "thinner and thicker dipole layers between amorphous silica and largely crystalline hafnia", "design": {"dopant": "Ho", "codopant": null, "share": 50, "cations": 4}, "added_cations_1e14_per_cm2": {"Ho": 3.63}, "method": "Learned potentials made this structure. NEP89 quenched the two films, and PET-MAD relaxed them, and then, with every mass set to 25 u, melted the middle of the stack at 5000 K, held it at 3200 K for 4.5 ps, cooled it to 1400 K in 9 ps and then to 100 K, and relaxed it. r²SCAN in our DFT code at 500 eV (PAW, Γ point, dipole correction) then relaxed it for up to 12 steps, towards 0.12 eV/Å. Atoms tagged 0 stayed where the potentials put them, and those tagged 2 moved as one body. The undoped stacks' and crystalline oxides' values were calculated beforehand in our DFT code, with the same PAW files. A threshold shift is the vacuum step of a blank, which is the same stack with a layer of HfO₂, less this stack's. The learned potential is poor for open 4f shells, so it melted Y in place of Ho, and only the DFT relaxation tells the two apart. There Ho is trivalent, with its 4f electrons held in the core, so their levels are left out of the gap. The blank's layer has as many cations as this one. What HSE06 adds to the blank is taken from a blank with eight. No cell was tested for whether bonds still join the silica to the hafnia.", "check_against_measurements": "At this dose the method failed its check. With La, Al and Y, mean shifts from the blank were 0.165 V off, where predicting no shift gives 0.166, though the three came out in the measured order. From the stack with no layer, which wasn't the check's zero, they were 0.05 V off. The measured values were interpolated or scaled from other doses, and the other elements and quantities are unchecked at this one. No measured shift was compared for Ho.", "limits": "There is no silicon channel, gate metal or fixed charge, and the layer was put at the interface by hand. The potentials have no explicit long-range electrostatics. PET-MAD's energies favour large dipoles more than r²SCAN's do, so it probably exaggerates differences between layers. The slab's free faces can set its gap. The melt's height is fixed by an assumed volume for each oxide, which the added thickness mostly repeats.", "note": "This is one small glass. Its step scatters from glass to glass by 0.6 to 1.2 V, depending on the layer, so only the mean of many is a prediction. A state's shares are as our DFT code divides it among the atoms, and another division would give other shares.", "caution": "Some of these results are doubtful; see the notes after them.", "zero_of_the_shifts": "The blank only adds HfO₂ to HfO₂, which should shift nothing, yet its vacuum step lies 0.21 ± 0.05 V from that of the stack with no layer, for an unknown cause. So the zero of these shifts is unsure by about that much, and those from the blank were mostly more negative than the measured ones. This layer's mean shift is negative from the blank and positive from the stack with no layer, so the calculation doesn't show which way it moves a threshold.", "threshold_shift_of_all_cells_V": {"mean": -0.063, "standard_error": 0.062, "cells": 128, "mean_from_the_stack_with_no_layer": 0.15}, "r2SCAN": {"vacuum_step_hafnia_less_silica_eV": -1.466, "slab_gap_eV": 4.079, "highest_filled_state_shares": {"O": 0.95, "Si": 0.01, "Hf": 0.03, "Ho": 0.02}, "lowest_empty_state_shares": {"O": 0.46, "Si": 0.0, "Hf": 0.53, "Ho": 0.01}, "threshold_shift_V": -0.352, "largest_force_left_eV_per_angstrom": 0.087, "dopants": {"Ho": {"effective_coordination_number": 5.44, "oxygen_bond_angstrom": 2.272, "share_of_its_oxygens_on_Si": 0.35, "share_of_its_oxygens_on_Hf": 0.65}}, "Si_O_Si_bridges": 41, "oxygens_on_one_Si": 14, "O_O_bonds": 0}, "structure_from_the_learned_potentials": {"cell_angstrom": [10.5, 10.5, 28.0], "elements": "O O O Si O O Si Si O O O O O O Si O O Si Si O O O Si O O Si Si Si Si O O O Si Si O O O O O O O O O Si O Si O O O O O O Si Si Si O Si O Si O Si O O Si O Si Si O O O O O O O Hf Hf O O O Hf O O O Hf O Hf Hf O O O O Hf O Hf O O Hf O Hf O Hf O O Hf O Hf O O O O O O Hf O O O O Hf Hf Hf O O O O O Hf O Hf O O O Hf Hf Hf O O Hf O Hf O O O O O Ho O O O Ho Ho O O O Ho", "tags": "0101010001001100011110011111000000101000011100110011001110000000111100112121111221111222211111112111122221221222211122112221111212112112212211211111111111", "positions_angstrom": [[1.491, 1.993, 8.833], [3.82, 1.801, 9.979], [9.067, 2.102, 5.327], [2.076, 10.384, 12.54], [9.126, 8.83, 7.485], [3.376, 6.242, 11.791], [10.117, 4.784, 8.209], [3.852, 3.66, 6.496], [1.049, 8.034, 7.551], [4.959, 8.566, 10.165], [8.272, 7.332, 5.484], [5.706, 0.946, 8.054], [7.186, 2.03, 9.887], [0.318, 10.192, 8.888], [5.2, 6.271, 7.11], [8.322, 10.027, 5.289], [3.523, 3.583, 8.056], [0.604, 0.964, 9.817], [10.262, 3.326, 16.619], [8.236, 3.883, 11.106], [9.408, 8.698, 12.523], [2.605, 4.09, 5.584], [10.39, 8.672, 8.487], [1.298, 0.414, 11.193], [10.289, 4.591, 12.634], [8.374, 2.251, 10.987], [6.164, 9.408, 10.814], [9.535, 4.854, 11.279], [1.323, 4.971, 5.958], [8.034, 4.657, 5.681], [4.728, 7.453, 6.105], [4.507, 6.543, 8.558], [7.152, 0.854, 8.805], [3.943, 8.838, 6.4], [2.483, 7.708, 9.934], [4.949, 4.838, 6.406], [10.246, 4.822, 9.807], [9.481, 3.463, 7.505], [6.614, 1.457, 5.608], [8.233, 0.871, 7.586], [0.058, 4.29, 5.219], [7.186, 9.937, 9.644], [1.189, 10.203, 13.878], [3.888, 7.904, 9.179], [1.112, 4.947, 7.586], [1.286, 8.006, 5.939], [9.762, 1.768, 10.286], [2.546, 3.976, 10.521], [4.82, 10.1, 5.974], [6.773, 6.34, 7.372], [8.807, 6.342, 11.491], [9.959, 7.973, 9.862], [9.26, 3.594, 5.888], [5.319, 1.043, 6.464], [2.8, 2.879, 9.311], [2.741, 8.895, 12.258], [3.303, 4.604, 11.838], [9.29, 6.03, 7.569], [9.034, 8.709, 5.86], [0.013, 8.662, 5.211], [8.076, 6.075, 6.488], [2.578, 8.879, 5.55], [1.52, 6.485, 5.461], [8.101, 0.973, 5.963], [6.753, 8.426, 11.952], [2.36, 7.496, 11.529], [9.856, 7.631, 11.434], [0.838, 7.098, 11.881], [3.565, 8.89, 7.98], [4.25, 2.17, 6.068], [5.681, 0.222, 11.618], [8.058, 1.548, 12.376], [6.967, 5.372, 22.083], [9.625, 9.978, 17.222], [4.255, 5.609, 22.183], [3.145, 2.363, 17.605], [0.888, 2.247, 17.102], [3.791, 0.393, 17.278], [8.556, 1.151, 19.785], [4.371, 1.706, 22.222], [8.279, 0.257, 22.225], [3.337, 2.973, 15.816], [5.104, 4.892, 16.51], [8.398, 8.776, 18.33], [3.232, 1.004, 12.779], [7.036, 7.299, 21.396], [1.473, 3.565, 20.614], [5.333, 7.322, 22.616], [0.053, 3.489, 22.202], [2.042, 7.27, 18.815], [4.686, 8.496, 17.158], [1.033, 6.83, 17.057], [2.236, 5.874, 15.861], [0.084, 9.37, 15.279], [1.438, 0.108, 18.651], [9.839, 7.31, 18.177], [9.629, 9.079, 22.018], [3.378, 9.529, 20.038], [3.009, 9.099, 18.067], [7.296, 7.228, 17.864], [6.385, 3.498, 17.071], [8.095, 8.057, 22.789], [8.382, 6.182, 20.252], [9.245, 5.108, 21.777], [5.762, 1.955, 20.789], [10.08, 1.125, 18.308], [2.785, 2.115, 21.141], [4.965, 5.396, 20.368], [6.365, 9.208, 15.217], [2.401, 5.021, 21.62], [3.05, 10.498, 22.382], [8.554, 9.012, 20.308], [6.457, 3.877, 20.635], [4.994, 5.966, 14.164], [8.977, 2.584, 17.337], [2.298, 3.65, 18.842], [10.328, 6.768, 22.262], [4.244, 8.935, 21.852], [7.705, 8.844, 13.664], [5.694, 10.374, 16.721], [4.702, 3.656, 22.697], [5.563, 0.016, 22.343], [8.09, 3.296, 21.681], [5.026, 2.676, 18.218], [7.774, 5.102, 16.471], [8.619, 5.646, 18.227], [7.547, 4.122, 13.868], [9.456, 1.8, 21.559], [9.981, 3.3, 15.05], [0.277, 0.351, 22.17], [8.866, 10.258, 14.657], [4.612, 1.814, 11.701], [6.899, 0.116, 20.717], [3.56, 4.76, 15.02], [1.61, 8.749, 16.595], [2.948, 7.349, 22.078], [1.758, 0.219, 20.649], [10.242, 7.422, 15.358], [1.365, 6.826, 20.871], [5.87, 8.77, 20.449], [0.391, 1.868, 20.072], [0.122, 5.14, 20.169], [0.907, 8.795, 20.985], [7.616, 6.946, 14.198], [9.324, 5.374, 14.482], [6.506, 1.728, 15.952], [6.867, 10.176, 18.305], [10.368, 4.901, 17.12], [6.036, 6.859, 15.988], [6.472, 5.494, 12.704], [7.312, 4.113, 18.868], [2.74, 4.185, 13.267], [4.858, 3.943, 11.833], [8.218, 2.046, 14.431]]}, "structure_after_r2SCAN": {"cell_angstrom": [10.5, 10.5, 28.0], "elements": "O O O Si O O Si Si O O O O O O Si O O Si Si O O O Si O O Si Si Si Si O O O Si Si O O O O O O O O O Si O Si O O O O O O Si Si Si O Si O Si O Si O O Si O Si Si O O O O O O O Hf Hf O O O Hf O O O Hf O Hf Hf O O O O Hf O Hf O O Hf O Hf O Hf O O Hf O Hf O O O O O O Hf O O O O Hf Hf Hf O O O O O Hf O Hf O O O Hf Hf Hf O O Hf O Hf O O O O O Ho O O O Ho Ho O O O Ho", "tags": "0101010001001100011110011111000000101000011100110011001110000000111100112121111221111222211111112111122221221222211122112221111212112112212211211111111111", "positions_angstrom": [[1.491, 1.993, 8.833], [3.856, 1.773, 9.958], [9.067, 2.102, 5.327], [2.188, 10.379, 12.503], [9.126, 8.83, 7.485], [3.479, 6.229, 11.79], [10.117, 4.784, 8.209], [3.852, 3.66, 6.496], [1.049, 8.034, 7.551], [5.033, 8.561, 10.138], [8.272, 7.332, 5.484], [5.706, 0.946, 8.054], [7.215, 2.035, 9.888], [0.306, 10.178, 8.918], [5.2, 6.271, 7.11], [8.322, 10.027, 5.289], [3.523, 3.583, 8.056], [0.643, 0.951, 9.826], [10.613, 3.21, 16.486], [8.302, 3.832, 11.16], [9.589, 8.677, 12.435], [2.605, 4.09, 5.584], [10.39, 8.672, 8.487], [1.379, 0.404, 11.174], [10.425, 4.507, 12.599], [8.412, 2.199, 10.994], [6.238, 9.397, 10.794], [9.631, 4.783, 11.281], [1.323, 4.971, 5.958], [8.034, 4.657, 5.681], [4.728, 7.453, 6.105], [4.507, 6.543, 8.558], [7.152, 0.854, 8.805], [3.943, 8.838, 6.4], [2.538, 7.707, 9.939], [4.949, 4.838, 6.406], [10.281, 4.767, 9.796], [9.481, 3.463, 7.505], [6.614, 1.457, 5.608], [8.233, 0.871, 7.586], [0.058, 4.29, 5.219], [7.247, 9.938, 9.618], [1.333, 10.242, 13.858], [3.93, 7.918, 9.178], [1.112, 4.947, 7.586], [1.286, 8.006, 5.939], [9.809, 1.757, 10.305], [2.64, 3.961, 10.523], [4.82, 10.1, 5.974], [6.773, 6.34, 7.372], [8.905, 6.27, 11.497], [9.998, 7.88, 9.818], [9.26, 3.594, 5.888], [5.319, 1.043, 6.464], [2.827, 2.855, 9.31], [2.798, 8.862, 12.253], [3.473, 4.595, 11.792], [9.29, 6.03, 7.569], [9.034, 8.709, 5.86], [0.013, 8.662, 5.211], [8.076, 6.075, 6.488], [2.578, 8.879, 5.55], [1.52, 6.485, 5.461], [8.101, 0.973, 5.963], [6.886, 8.437, 11.908], [2.445, 7.459, 11.525], [9.968, 7.549, 11.389], [0.933, 6.996, 11.836], [3.565, 8.89, 7.98], [4.25, 2.17, 6.068], [5.73, 0.215, 11.564], [8.103, 1.452, 12.358], [7.377, 5.249, 21.959], [9.987, 9.879, 17.124], [4.665, 5.486, 22.059], [3.515, 2.241, 17.472], [1.265, 2.146, 16.942], [4.147, 0.274, 17.18], [8.962, 1.024, 19.665], [4.782, 1.583, 22.098], [8.689, 0.134, 22.101], [3.818, 2.829, 15.688], [5.439, 4.832, 16.436], [8.761, 8.668, 18.22], [3.358, 0.98, 12.722], [7.447, 7.176, 21.272], [1.883, 3.442, 20.49], [5.744, 7.199, 22.492], [0.463, 3.366, 22.078], [2.405, 7.152, 18.685], [5.037, 8.371, 17.081], [1.362, 6.728, 16.952], [2.568, 5.732, 15.799], [0.325, 9.252, 15.223], [1.824, 0.002, 18.522], [10.19, 7.198, 18.08], [10.04, 8.956, 21.894], [3.775, 9.405, 19.905], [3.348, 8.974, 17.94], [7.652, 7.13, 17.753], [6.708, 3.409, 16.941], [8.506, 7.934, 22.665], [8.792, 6.059, 20.128], [9.655, 4.986, 21.652], [6.172, 1.832, 20.665], [10.478, 1.028, 18.193], [3.196, 1.992, 21.016], [5.375, 5.273, 20.244], [6.612, 9.095, 15.139], [2.811, 4.898, 21.496], [3.46, 10.375, 22.258], [8.964, 8.89, 20.183], [6.867, 3.754, 20.51], [5.277, 5.887, 14.087], [9.351, 2.468, 17.237], [2.677, 3.534, 18.706], [10.738, 6.646, 22.138], [4.655, 8.813, 21.728], [7.907, 8.759, 13.591], [6.032, 10.274, 16.643], [5.112, 3.533, 22.573], [5.973, -0.106, 22.218], [8.5, 3.173, 21.557], [5.388, 2.568, 18.112], [8.101, 5.022, 16.356], [8.964, 5.541, 18.107], [7.734, 3.986, 13.9], [9.866, 1.678, 21.435], [10.256, 3.186, 14.933], [0.687, 0.228, 22.046], [9.086, 10.137, 14.613], [4.712, 1.829, 11.652], [7.309, -0.007, 20.592], [3.904, 4.663, 14.95], [1.94, 8.624, 16.457], [3.358, 7.226, 21.954], [2.169, 0.096, 20.525], [10.51, 7.298, 15.268], [1.775, 6.703, 20.747], [6.28, 8.647, 20.325], [0.795, 1.757, 19.948], [0.534, 5.021, 20.048], [1.317, 8.672, 20.861], [7.866, 6.85, 14.119], [9.528, 5.273, 14.485], [6.849, 1.613, 15.859], [7.235, 10.067, 18.203], [10.689, 4.789, 16.977], [6.335, 6.782, 15.92], [6.738, 5.348, 12.665], [7.677, 3.997, 18.725], [3.008, 4.079, 13.226], [5.041, 3.968, 11.702], [8.509, 1.917, 14.383]]}, "notes_on_the_results": {"known_limit": "Where our DFT code holds a lanthanide's 4f shell in the core, it uses pslibrary's PAW files with an added f projector. That projector was set by agreement with VASP, so a repeat in VASP isn't wholly independent. "}, "run_times": ["melt and quench of 2 cells with the learned potential PET-MAD, 64 runs (154 atoms): 1,901 to 5,498 s each on 4 vCPUs (AMD EPYC, Intel Xeon).", "r²SCAN relaxation in our DFT code, 128 runs (154 atoms): 103 to 530 s each on 16 vCPUs (AMD EPYC, Intel Xeon).", "HSE06 single point in our DFT code, 4 runs (154 atoms): 610 to 1,066 s each on 16 vCPUs (AMD EPYC, Intel Xeon)."]}